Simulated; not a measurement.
{"series": "addition to dangling bonds, as the face changes (reaction: GeH₂(g) → GeH₂*; crystal: Si; cover of the other sites: none)", "what_changes": "the face", "about": "These values are gathered from the members' own records, and the series may have further members that aren't given here. A pair of members is compared in the methods that have both. The methods disagree on it if two put it in opposite orders, each by more than any stated margin, and it's otherwise too close to tell if one is within that margin. Signs are counted likewise. A percentage is null where the mean size is within the margin. Agreement between methods doesn't show that they're right.", "quantities": [{"quantity": "the largest rise on the whole way from the reactants to the products, any desorption included, in eV", "methods_and_checks": ["Plane-wave PAW DFT on slabs in the DFT code, with no zero-point terms. A learned potential proposed the structures, r²SCAN+rVV10 converged them, and any other method is a single point on those. This sort of step missed our check against measurements. Against the measured activation energy of acetylene's sticking on Si(001), with zero-point terms added and the lowest of our mechanisms, r²SCAN+rVV10 was 0.50 eV too low (311% of its size). On the same structures the error was 0.48 eV (302%) in HSE06-D3(BJ), 0.41 eV (255%) in rev-vdW-DF2, 0.01 eV (6%) in RPBE. An apparent activation energy of sticking is only a rough measure of the saddle's energy from the gas. RPBE has no dispersion term, so can put a state that dispersion binds, as it does a large adsorbed molecule, far too high. The methods' agreement is therefore also counted without it."], "members": [{"member": "(001)-2×1 with rebonded SB steps, at two neighbouring rebonded atoms at a step's foot (bare Si and bare Si)", "note": "No saddle was found. Its own record lists a doubt.", "r²SCAN+rVV10": 0.0}, {"member": "(001)-2×1, at the two atoms of one dimer (bare Si and bare Si)", "note": "No saddle was found.", "r²SCAN+rVV10": 0.0}]}, {"quantity": "the reaction energy, in eV", "methods_and_checks": ["Plane-wave PAW DFT on slabs in the DFT code, with no zero-point terms. A learned potential proposed the structures, r²SCAN+rVV10 converged them, and any other method is a single point on those. This sort of step missed our check against measurements. Against the measured activation energy of acetylene's sticking on Si(001), with zero-point terms added and the lowest of our mechanisms, r²SCAN+rVV10 was 0.50 eV too low (311% of its size). On the same structures the error was 0.48 eV (302%) in HSE06-D3(BJ), 0.41 eV (255%) in rev-vdW-DF2, 0.01 eV (6%) in RPBE. An apparent activation energy of sticking is only a rough measure of the saddle's energy from the gas. RPBE has no dispersion term, so can put a state that dispersion binds, as it does a large adsorbed molecule, far too high. The methods' agreement is therefore also counted without it."], "members": [{"member": "(001)-2×1 with rebonded SB steps, at two neighbouring rebonded atoms at a step's foot (bare Si and bare Si)", "note": "Its own record lists a doubt.", "r²SCAN+rVV10": -3.47, "HSE06-D3(BJ)": -3.43, "rev-vdW-DF2": -3.0, "RPBE": -2.62}, {"member": "(001)-2×1, at the two atoms of one dimer (bare Si and bare Si)", "r²SCAN+rVV10": -3.11, "HSE06-D3(BJ)": -3.03, "rev-vdW-DF2": -2.65, "RPBE": -2.27}], "agreement": {"margin": 0.03, "all methods but RPBE": {"on_each_member's_sign": {"agree": 2, "disagree": 0}, "on_each_pair's_order": {"agree": 1, "disagree": 0}}, "all methods": {"on_each_member's_sign": {"agree": 2, "disagree": 0}, "on_each_pair's_order": {"agree": 1, "disagree": 0}}, "HSE06-D3(BJ) against r²SCAN+rVV10": {"on_each_member's_sign": {"agree": 2, "disagree": 0}, "on_each_pair's_order": {"agree": 1, "disagree": 0}, "mean_difference": 0.06, "mean_absolute_difference_as_percent_of_the_mean_size": 1.8, "mean_absolute_difference_in_changes_between_members_as_percent_of_their_mean_size": 11.1}, "rev-vdW-DF2 against r²SCAN+rVV10": {"on_each_member's_sign": {"agree": 2, "disagree": 0}, "on_each_pair's_order": {"agree": 1, "disagree": 0}, "mean_difference": 0.465, "mean_absolute_difference_as_percent_of_the_mean_size": 14.1, "mean_absolute_difference_in_changes_between_members_as_percent_of_their_mean_size": 2.8}, "RPBE against r²SCAN+rVV10": {"on_each_member's_sign": {"agree": 2, "disagree": 0}, "on_each_pair's_order": {"agree": 1, "disagree": 0}, "mean_difference": 0.845, "mean_absolute_difference_as_percent_of_the_mean_size": 25.7, "mean_absolute_difference_in_changes_between_members_as_percent_of_their_mean_size": 2.8}}}]}